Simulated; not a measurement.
{"formula": "Eu3Os2O10", "space_group": "C2/m", "property": "plasma frequency and Fermi velocity", "method": {"name": "r²SCAN", "program": "The DFT code and BoltzTraP2 26.3.1", "known_error": "In our tests on 28 metals, its plasma frequencies missed the measured ones by 13% in the median and were mostly too high, most of all in the magnets Fe and FeSn, at 1.7 and 2.6 times the measured."}, "notes": ["BoltzTraP2 interpolated the bands from 788 irreducible k-points. The sums over the Fermi surface are at 300 K, without spin–orbit coupling. The plasma frequency is Drude's, unscreened. All electrons are taken to have one mean free path λ, which isn't calculated. Correlations that make electrons heavier are left out.", "r²SCAN puts europium's filled 4f states too high, so the real crystal may be a semiconductor, with no Fermi surface.", "These are the figures of the magnetic order that is given, and can change much with that order.", "The remaining notes are on the crystal's structure and ground state.", "r²SCAN can make the volume of a compound of divalent Eu 5% too small. It also binds trivalent Eu too weakly, by about 0.6 eV for each Eu atom beyond its usual error, in our test against measurement.", "r²SCAN can choose the wrong magnetic order in a metal."], "caution": "The crystal's structure or ground state is in some doubt; see the notes after the results.", "structure": {"cell": {"a": 7.718, "b": 7.769, "c": 6.892, "beta": 114.99}, "sites": [["Eu", "2a", 0, 0, 0], ["Eu", "4h", 0, 0.2572, 0.5], ["Os", "4i", 0.366, 0, 0.8236], ["O", "4i", 0.0946, 0, 0.7189], ["O", "4i", 0.3273, 0, 0.5261], ["O", "4i", 0.3512, 0, 0.1008], ["O", "8j", 0.1319, 0.2617, 0.2086]], "relaxed_in": "r²SCAN", "starting_structure": "a guess, made by putting other elements into another crystal's structure, and relaxing or resizing it with learned potentials"}, "values": {"plasma_frequency_eV": 0.65, "rms_fermi_velocity_1e5_m_per_s": 0.48, "resistivity_times_mean_free_path_1e-16_ohm_m2": 63.8, "lowest_plasma_frequency_eV": 0.57, "highest_plasma_frequency_eV": 0.69, "resistivity_times_mean_free_path_along_best_axis_1e-16_ohm_m2": 57.1, "resistivity_times_mean_free_path_along_worst_axis_1e-16_ohm_m2": 79.6, "spin_polarisation_of_current_percent": 99}, "ground_state": {"method": "r²SCAN", "program": "dft", "energy_above_hull_meV_per_atom": 12, "magnetic_order": "ferromagnetic", "kind_of_order_is_decided_in_this_method": false}, "notes_on_the_results": {"notes": ["The plasma frequency is 0.69 eV at 6° from [10−1], 0.67 along b and 0.57 along [101], with a root mean square of 0.65.", "The resistivity times λ is 57.1 × 10⁻¹⁶ Ω m² along b, 59.0 at 4° from [10−1] and 79.6 at 11° from [101], with a harmonic mean of 63.8.", "The mean plasma frequency is 0.65 eV for the majority spin and 0.05 eV for the minority spin, which add in squares. In these sums the two spins have 0.87 and 0.00 states per eV and atom. With one relaxation time, the current's spin polarisation is 99%, in favour of the majority spin.", "The remaining notes are on the crystal's structure and ground state.", "Its Eu has a moment of about 6 μB, which marks it as trivalent, or nearly so. The real trivalent ion has no moment in its ground state, since its orbital moment, which is left out here, cancels its spin. r²SCAN also puts its one empty majority-spin 4f level at or just above the Fermi level, which closes any real gap or makes it far too narrow.", "The magnetic order is undecided, since the lowest states are too close to rank with confidence.", "r²SCAN puts europium's filled 4f states too high, which often closes a gap, and then makes its magnetic order unreliable. In that functional the crystal's electrons nearly fill whole bands, so the real one may well be a semiconductor."]}, "run_times": {"this_property": ["r²SCAN single point with band energies, 6 runs (15 atoms, 484 k-points, spin-polarised): from 54 s (bands at 320 k-points) to 65 s (bands at 355 k-points) on 16 vCPUs (Intel Xeon), summing to 6.0 min.", "BoltzTraP2, band interpolation and Boltzmann transport, 3 runs (15 atoms, 11 bands): from 4 s (110 irreducible k-points) to 6 s (788 irreducible k-points) on 4 vCPUs (AMD EPYC), summing to 14 s.", "Together these used 97 vCPU-minutes."]}}